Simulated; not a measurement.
{"material": "amorphous SiO₂/largely crystalline HfO₂ with an oxide layer of 75% Rb and 25% Ta", "family": "dipole layers between amorphous silica and largely crystalline hafnia", "design": {"dopant": "Ta", "codopant": "Rb", "share": 75}, "added_cations_1e14_per_cm2": {"Rb": 5.44, "Ta": 1.81}, "method": "Learned potentials made this structure. NEP89 quenched the two films, and PET-MAD relaxed them, and then, with every mass set to 25 u, melted the middle of the stack at 5000 K, held it at 3200 K for 4.5 ps, cooled it to 1400 K in 9 ps and then to 100 K, and relaxed it. r²SCAN at 500 eV (PAW, Γ point, dipole correction) then relaxed it for up to 12 steps, towards 0.12 eV/Å. Atoms tagged 0 stayed where the potentials put them, and those tagged 2 moved as one body. The undoped stacks' and crystalline oxides' values were calculated beforehand in the DFT code, with the same PAW files. A threshold shift is the vacuum step of a blank, which is the same stack with a layer of HfO₂, less this stack's.", "check_against_measurements": "This method missed its check: for six elements, differences between mean shifts were 0.32 V off, where 0.25 was allowed and predicting no change gives 0.44. That supports a large change's direction, and not its size. The other quantities are unchecked. No measured shift was compared for Rb.", "limits": "There is no silicon channel, gate metal or fixed charge, and the layer was put at the interface by hand. The potentials have no explicit long-range electrostatics. PET-MAD's energies favour large dipoles more than r²SCAN's do, so it probably exaggerates differences between layers. The slab's free faces can set its gap. The melt's height is fixed by an assumed volume for each oxide, which the added thickness mostly repeats.", "note": "This is one small glass. Its step scatters from glass to glass by 0.6 to 1.2 V, depending on the layer, so only the mean of many is a prediction. A state's shares are as the DFT code divides it among the atoms, and another division would give other shares.", "zero_of_the_shifts": "The blank only adds HfO₂ to HfO₂, which should shift nothing, yet its vacuum step lies 0.26 ± 0.05 V from that of the stack with no layer, for an unknown cause. So the zero of these shifts is unsure by about that much, and those from the blank were mostly more negative than the measured ones.", "threshold_shift_of_all_cells_V": {"mean": -1.514, "standard_error": 0.102, "cells": 122, "mean_from_the_stack_with_no_layer": -1.242}, "r2SCAN": {"vacuum_step_hafnia_less_silica_eV": 0.713, "slab_gap_eV": 3.235, "highest_filled_state_shares": {"O": 0.95, "Si": 0.0, "Hf": 0.05, "Rb": 0.0, "Ta": 0.0}, "lowest_empty_state_shares": {"O": 0.6, "Si": 0.38, "Hf": 0.0, "Rb": 0.02, "Ta": 0.0}, "threshold_shift_V": -1.98, "largest_force_left_eV_per_angstrom": 0.066, "dopants": {"Rb": {"effective_coordination_number": 5.24, "oxygen_bond_angstrom": 2.864, "share_of_its_oxygens_on_Si": 0.65, "share_of_its_oxygens_on_Hf": 0.35}, "Ta": {"effective_coordination_number": 4.59, "oxygen_bond_angstrom": 1.92, "share_of_its_oxygens_on_Si": 0.3, "share_of_its_oxygens_on_Hf": 0.5}}, "Si_O_Si_bridges": 44, "oxygens_on_one_Si": 8, "O_O_bonds": 0}, "structure_from_the_learned_potentials": {"cell_angstrom": [10.5, 10.5, 29.0], "elements": "O O Si O O O O O O Si Si O Si Si Si O O O Si O O O Si O O O Si Si O O Si O O O Si O Si O O Si O O O O O Si O Si O Si Si O O Si Si Si O O O O O Si O O O O Si Si O O O O Hf O O Hf Hf O O Hf O O O Hf O O O O O O O O O Hf O O O Hf Hf O O Hf O Hf O O Hf O Hf O Hf O O O Hf O Hf Hf O O O O O Hf Hf O Hf Hf Hf Hf O O O O O O Hf O O O O Hf O O Rb Rb Rb Ta Rb Ta O Rb O O Rb O O O O O", "tags": "0111101110000010111110111110000101101110001000100110001101101110110101012112212111112221121122221122211112222121211112222211211211111122112222221111111111111111", "positions_angstrom": [[4.499, 5.243, 7.843], [1.618, 2.167, 9.625], [10.11, 6.938, 14.549], [7.847, 6.598, 10.743], [0.36, 8.357, 14.674], [5.368, 9.921, 7.673], [0.141, 5.004, 10.895], [8.256, 4.076, 10.801], [1.991, 6.306, 11.936], [0.792, 3.009, 8.494], [7.914, 2.068, 6.219], [8.447, 5.785, 8.352], [2.76, 0.124, 5.479], [0.438, 2.083, 5.709], [0.431, 6.452, 11.627], [2.792, 8.955, 5.065], [4.41, 6.542, 12.961], [8.996, 9.277, 12.163], [3.491, 6.923, 11.773], [10.072, 6.45, 12.981], [3.185, 8.547, 11.692], [0.823, 3.657, 5.324], [7.132, 7.966, 10.195], [6.075, 1.108, 9.689], [5.889, 9.325, 16.51], [0.483, 5.815, 15.358], [0.832, 1.19, 10.735], [3.788, 9.513, 7.866], [1.086, 4.467, 7.775], [6.609, 2.054, 5.214], [2.963, 7.455, 5.896], [5.988, 7.498, 9.095], [4.731, 3.863, 5.589], [5.596, 2.714, 11.848], [5.098, 6.104, 9.156], [4.02, 1.155, 5.06], [0.312, 4.729, 16.566], [6.506, 8.648, 11.511], [8.371, 8.872, 9.64], [8.201, 5.135, 6.896], [9.337, 1.757, 5.466], [6.716, 5.608, 6.326], [10.387, 10.483, 10.216], [8.079, 3.522, 6.923], [2.84, 0.066, 7.098], [6.01, 0.874, 8.089], [6.195, 4.964, 9.589], [5.057, 2.26, 5.747], [9.622, 5.495, 6.125], [9.808, 3.637, 10.727], [5.882, 1.261, 11.371], [3.342, 8.028, 7.373], [1.396, 0.926, 5.019], [5.08, 5.308, 6.314], [3.326, 9.988, 11.02], [7.762, 5.287, 9.81], [7.493, 1.018, 7.41], [2.064, 0.474, 11.499], [8.621, 6.912, 15.092], [1.676, 6.366, 5.913], [3.948, 6.332, 10.248], [7.428, 9.501, 12.608], [9.855, 3.171, 9.181], [4.261, 6.503, 5.516], [3.403, 9.772, 9.423], [0.33, 0.748, 15.108], [0.707, 5.04, 6.262], [9.632, 9.101, 10.682], [0.707, 1.94, 7.291], [10.45, 2.353, 11.56], [5.08, 1.998, 7.359], [7.096, 0.553, 12.225], [9.113, 4.756, 22.442], [7.44, 7.751, 17.984], [0.261, 10.489, 18.114], [3.862, 2.169, 23.548], [7.362, 2.17, 23.55], [5.62, 2.346, 20.183], [5.611, 6.118, 23.923], [2.21, 9.027, 18.591], [2.047, 10.264, 20.255], [0.385, 7.987, 18.344], [3.859, 7.83, 18.258], [9.088, 9.069, 18.62], [0.358, 8.893, 22.166], [9.114, 3.314, 23.972], [3.861, 8.892, 22.163], [2.139, 7.526, 20.081], [7.275, 2.557, 18.239], [3.866, 6.17, 21.964], [7.37, 10.29, 18.484], [2.053, 5.016, 20.204], [7.356, 8.891, 22.165], [9.106, 10.005, 22.45], [7.36, 6.172, 21.964], [9.107, 0.87, 23.922], [2.181, 2.257, 20.098], [0.359, 6.499, 19.815], [5.609, 10.008, 22.453], [7.366, 3.642, 22.156], [2.111, 3.311, 23.966], [0.361, 1.218, 19.822], [5.594, 10.294, 20.321], [5.619, 3.779, 18.755], [9.146, 5.024, 20.247], [0.362, 6.172, 21.963], [5.614, 4.758, 22.441], [5.61, 0.873, 23.929], [0.358, 7.415, 23.553], [9.2, 10.276, 20.306], [3.86, 7.416, 23.552], [7.137, 9.104, 14.117], [9.106, 8.56, 23.977], [5.617, 5.045, 20.345], [9.001, 3.741, 18.583], [3.901, 10.342, 18.388], [7.365, 6.425, 19.794], [0.36, 2.169, 23.546], [2.109, 6.116, 23.919], [3.864, 3.64, 22.154], [2.11, 0.87, 23.919], [0.358, 0.921, 21.963], [5.686, 7.566, 19.948], [7.338, 1.185, 19.882], [7.356, 7.416, 23.554], [9.455, 3.865, 16.507], [2.253, 3.702, 18.609], [2.109, 10.003, 22.447], [5.57, 9.114, 18.513], [3.893, 6.464, 19.815], [9.054, 7.556, 20.034], [9.05, 2.277, 20.062], [0.211, 5.343, 18.114], [2.13, 9.297, 16.537], [3.867, 0.921, 21.965], [2.109, 8.559, 23.975], [3.898, 1.176, 19.864], [3.951, 2.586, 18.272], [7.357, 0.922, 21.966], [0.362, 3.641, 22.152], [5.607, 8.563, 23.981], [2.113, 4.755, 22.441], [9.11, 6.118, 23.921], [5.612, 3.316, 23.967], [3.371, 6.349, 15.808], [4.156, 9.401, 14.433], [1.91, 2.683, 14.181], [7.184, 8.019, 15.935], [3.971, 3.341, 9.934], [0.36, 9.745, 16.055], [6.039, 6.698, 15.667], [6.708, 5.183, 13.356], [4.584, 0.258, 11.639], [1.773, 4.013, 16.588], [7.928, 1.316, 15.78], [0.382, 2.785, 18.517], [0.107, 7.786, 10.723], [3.962, 5.077, 18.348], [7.282, 5.034, 18.362], [9.014, 9.267, 16.514]]}, "structure_after_r2SCAN": {"cell_angstrom": [10.5, 10.5, 29.0], "elements": "O O Si O O O O O O Si Si O Si Si Si O O O Si O O O Si O O O Si Si O O Si O O O Si O Si O O Si O O O O O Si O Si O Si Si O O Si Si Si O O O O O Si O O O O Si Si O O O O Hf O O Hf Hf O O Hf O O O Hf O O O O O O O O O Hf O O O Hf Hf O O Hf O Hf O O Hf O Hf O Hf O O O Hf O Hf Hf O O O O O Hf Hf O Hf Hf Hf Hf O O O O O O Hf O O O O Hf O O Rb Rb Rb Ta Rb Ta O Rb O O Rb O O O O O", "tags": "0111101110000010111110111110000101101110001000100110001101101110110101012112212111112221121122221122211112222121211112222211211211111122112222221111111111111111", "positions_angstrom": [[4.499, 5.243, 7.843], [1.669, 2.231, 9.625], [10.136, 6.988, 14.305], [7.841, 6.702, 10.67], [0.406, 8.394, 14.413], [5.368, 9.921, 7.673], [0.235, 5.032, 10.751], [8.308, 4.17, 10.81], [1.986, 6.481, 11.792], [0.792, 3.009, 8.494], [7.914, 2.068, 6.219], [8.447, 5.785, 8.352], [2.76, 0.124, 5.479], [0.438, 2.083, 5.709], [0.434, 6.535, 11.428], [2.792, 8.955, 5.065], [4.421, 6.353, 12.738], [8.979, 9.338, 11.924], [3.52, 7.023, 11.668], [10.009, 6.538, 12.729], [3.346, 8.652, 11.749], [0.823, 3.657, 5.324], [7.146, 8.027, 9.999], [6.113, 1.12, 9.67], [5.992, 9.438, 16.238], [0.551, 5.844, 15.018], [0.832, 1.229, 10.684], [3.788, 9.513, 7.866], [1.086, 4.467, 7.775], [6.609, 2.054, 5.214], [2.963, 7.455, 5.896], [6.033, 7.473, 8.922], [4.731, 3.863, 5.589], [5.706, 2.834, 11.816], [5.103, 6.116, 9.112], [4.02, 1.155, 5.06], [0.392, 4.79, 16.255], [6.479, 8.798, 11.243], [8.394, 8.902, 9.407], [8.201, 5.135, 6.896], [9.337, 1.757, 5.466], [6.716, 5.608, 6.326], [10.404, 10.556, 10.053], [8.079, 3.522, 6.923], [2.84, 0.066, 7.098], [6.01, 0.874, 8.089], [6.163, 4.997, 9.661], [5.057, 2.26, 5.747], [9.622, 5.495, 6.125], [9.838, 3.684, 10.686], [5.895, 1.377, 11.307], [3.342, 8.028, 7.373], [1.396, 0.926, 5.019], [5.08, 5.308, 6.314], [3.349, 10.072, 11.005], [7.736, 5.34, 9.817], [7.493, 1.018, 7.41], [2.017, 0.461, 11.468], [8.67, 6.944, 14.906], [1.676, 6.366, 5.913], [3.922, 6.521, 10.113], [7.421, 9.553, 12.396], [9.842, 3.144, 9.161], [4.261, 6.503, 5.516], [3.408, 9.768, 9.424], [0.278, 0.779, 14.774], [0.707, 5.04, 6.262], [9.639, 9.157, 10.461], [0.707, 1.94, 7.291], [10.47, 2.396, 11.524], [5.08, 1.998, 7.359], [7.082, 0.626, 12.161], [9.196, 4.908, 22.124], [7.513, 7.848, 17.723], [0.299, 10.614, 17.787], [3.944, 2.321, 23.23], [7.444, 2.322, 23.232], [5.696, 2.493, 19.871], [5.693, 6.27, 23.605], [2.294, 9.16, 18.287], [2.119, 10.416, 19.92], [0.464, 8.115, 18.003], [3.939, 7.963, 17.946], [9.162, 9.199, 18.344], [0.44, 9.044, 21.848], [9.197, 3.466, 23.654], [3.944, 9.044, 21.846], [2.213, 7.675, 19.76], [7.345, 2.673, 17.913], [3.948, 6.322, 21.646], [7.452, 10.403, 18.192], [2.122, 5.17, 19.884], [7.438, 9.042, 21.847], [9.189, 10.156, 22.132], [7.442, 6.324, 21.646], [9.19, 1.022, 23.604], [2.271, 2.409, 19.796], [0.438, 6.63, 19.495], [5.692, 10.16, 22.135], [7.449, 3.793, 21.838], [2.193, 3.463, 23.648], [0.438, 1.356, 19.517], [5.668, 10.445, 20.001], [5.698, 3.908, 18.446], [9.241, 5.167, 19.915], [0.445, 6.324, 21.645], [5.697, 4.91, 22.123], [5.693, 1.025, 23.611], [0.441, 7.567, 23.235], [9.291, 10.428, 19.991], [3.943, 7.568, 23.234], [7.143, 9.055, 13.864], [9.188, 8.712, 23.659], [5.695, 5.189, 20.02], [9.07, 3.861, 18.275], [3.982, 10.475, 18.068], [7.448, 6.545, 19.5], [0.443, 2.32, 23.228], [2.192, 6.268, 23.601], [3.947, 3.792, 21.836], [2.192, 1.021, 23.602], [0.44, 1.073, 21.645], [5.762, 7.704, 19.656], [7.414, 1.325, 19.568], [7.439, 7.568, 23.236], [9.533, 3.932, 16.194], [2.335, 3.834, 18.324], [2.192, 10.155, 22.13], [5.64, 9.246, 18.25], [3.97, 6.598, 19.508], [9.14, 7.696, 19.735], [9.12, 2.424, 19.749], [0.293, 5.463, 17.771], [2.186, 9.451, 16.222], [3.95, 1.073, 21.647], [2.192, 8.711, 23.657], [3.977, 1.318, 19.547], [4.033, 2.709, 17.942], [7.44, 1.074, 21.648], [0.445, 3.793, 21.834], [5.69, 8.714, 23.664], [2.196, 4.907, 22.123], [9.193, 6.27, 23.603], [5.695, 3.468, 23.649], [3.37, 6.492, 15.545], [4.216, 9.61, 14.357], [2.219, 2.399, 14.276], [7.228, 8.059, 15.723], [3.484, 3.884, 11.101], [0.38, 9.814, 15.779], [6.048, 6.759, 15.469], [6.852, 5.207, 13.33], [4.528, 0.473, 11.6], [1.861, 4.091, 16.281], [7.939, 1.386, 15.45], [0.467, 2.91, 18.217], [0.118, 7.843, 10.482], [4.029, 5.206, 18.042], [7.366, 5.156, 18.058], [9.047, 9.342, 16.223]]}, "run_times": ["melt and quench of 2 cells with the learned potential PET-MAD, 64 runs (160 atoms): 2,483 to 6,581 s each on 4 vCPUs (AMD EPYC, Intel Xeon).", "r²SCAN relaxation, 122 runs (160 atoms): 119 to 1,539 s each on 16 vCPUs (AMD EPYC, Intel Xeon).", "HSE06 single point, 3 runs (160 atoms): 380 to 467 s each on 16 vCPUs (AMD EPYC)."]}